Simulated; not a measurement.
{"formula": "Y2RuGa2", "space_group": "C2/m", "property": "Bader charges", "method": {"name": "r²SCAN, with Bader's analysis of the density", "program": "our DFT code", "known_error": "In our tests on over 100 crystals, our DFT code's and VASP's mean charges of an element differed by 0.01 e in the median, and by about 0.3 e at most, in perchlorates, where our DFT code's match a calculation with all the electrons."}, "notes": ["Sites are numbered by element in the order of the structure's list, and are given only where an element's atoms differ by 0.05 e or more.", "A Bader charge is not an oxidation state: in a salt it's usually smaller, and in an alloy it also counts how the atoms share the space.", "Our own script averages the atoms' charges, and gives any maximum of the density on a bond between two like atoms of a non-metal or metalloid to those atoms.", "Electrons between the atoms, as in an electride, count as an atom's unless the density has a maximum there."], "structure": {"cell": {"a": 10.412, "b": 4.348, "c": 10.53, "beta": 117.96}, "sites": [["Y", "4i", 0.0069, 0, 0.33], ["Y", "4i", 0.1905, 0, 0.1125], ["Ru", "4i", 0.2782, 0, 0.6316], ["Ga", "4i", 0.3507, 0, 0.4331], ["Ga", "4i", 0.4912, 0, 0.1184]], "relaxed_in": "r²SCAN", "starting_structure": "a calculated one from the Alexandria database"}, "values": {"mean_charges_e": {"Y": 1.59, "Ru": -1.35, "Ga": -0.92}, "charges_of_unlike_sites_e": {"Y1": 1.63, "Y2": 1.55, "Ga1": -0.4, "Ga2": -1.43}, "mean_basin_volumes_Å3": {"Y": 17.0, "Ru": 24.4, "Ga": 23.4}}, "ground_state": {"method": "r²SCAN", "program": "our DFT code", "energy_above_hull_meV_per_atom": 12, "magnetic_order": "none"}, "run_times": {"this_property": ["Our DFT code, r²SCAN single point with Bader charges (10 atoms, 480 k-points): 19 s on 16 vCPUs (AMD EPYC)."]}}